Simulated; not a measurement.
{"case": "Se in place of Si at the interface of SiO₂ on Si(110), abrupt model", "method": "The results below are calculated by density functional theory, and not measured. Each follows the name of its functional. The learned potential PET-MAD relaxed 293 starting structures. From its lowest, undistorted sites and displacements of the best, r²SCAN in our DFT code (PAW, 500 eV, Gaussian smearing of 0.1 eV) relaxed 42 to 0.02 eV/Å on a shifted 3×3 k-mesh, and gave the listed sites' values on 6×5. The slab has a dipole correction. Its two ends are held, at the distance that PET-MAD's relaxation or else the clean cell gave, unless r²SCAN's stress across it was over 0.3 GPa and so reset that. HSE06, also in our DFT code, ran on the whole cell at r²SCAN's structures. Its value is its difference from r²SCAN on 3×3, added to r²SCAN's. Taking that on 2×2 instead moves the energies and shifts that are given by up to 0.01 eV. For the lower density, only each region's lowest site, and any undistorted rival of a distorted one, were relaxed again by r²SCAN in a wider cell, with spin where they had it and values on 3×3. The meshes leave a change of under about 0.03 eV between the densities unresolved. A site has spin only where a moment is given. Nothing has spin–orbit coupling.", "check_against_measurements": "This method failed its check against measurements: at Si/SiO₂, r²SCAN missed six segregation energies from silicon's interior by 0.46 eV (root mean square), binding all five donors and acceptors 0.4 to 0.5 eV too weakly, and HSE06 did no better. Four energies that involve the oxide's interior put the dopant 2.5 to 4.6 eV too high there, and five potential steps missed measured changes in the band offset, mostly at unknown densities of dopant, by 1.06 eV, against 0.64 eV for guessing no change. No measurement tested the offsets themselves, which site is lowest, or any interface but SiO₂ on Si and on SiC.", "numerical_checks": "In 13 cases at insulators, r²SCAN single points in VASP came within 0.06 eV of our DFT code's for one segregation energy each and any shift, and a finer k-mesh moved those by up to 0.03 eV. A longer search found one lower site for that energy, of N by 0.18 eV, and a form of Se in Si that only a dense sheet can take.", "limits": "This is one ordered interface at 0 K, with one dopant atom in each cell. It has no steps, dislocations, vacancies, clusters or second phases, which can dominate a real sample, and nothing tests whether so much of the dopant would dissolve.", "interface": "Calculated figures here are r²SCAN's, unless another method is named. The slab has 30 Å of Si(110), at r²SCAN's lattice constant (a = 5.444 Å), under 16 Å of SiO₂. The oxide is one small network of SiO₄ tetrahedra, of about 2.2 g/cm³ on average, which stands in for the glass but repeats with the cell. The middle of its widest cage is about 2.9 Å from the nearest atom. No bond dangles, and hydrogen closes both outer faces. The cell has six Si atoms that bond both to O and to the semiconductor, with which they are counted. They lie in one plane, and each has one O neighbour. It is from 176 networks that were annealed by switching bonds under a model of springs. Of the denser ones with this bonding, the learned potential PET-MAD picked and annealed four of low energy, and r²SCAN's energies chose among those. A real interface has many local structures, and this is only one. It was relaxed in r²SCAN with its top free, and its outer atoms at both ends are held from then on. Two dozen coolings of 3 ps with PET-MAD, which began at 700 to 1900 K, all returned to it.", "definitions": "The segregation energy is that of the cell with Se on the lowest site found at the interface, less that with it on the lowest found in one side's interior, both in place of Si. It is negative where the dopant prefers the interface, which reaches from about 4.8 Å under the boundary to 3.0 Å over it. The boundary is the height at which Si, below, meets SiO₂. The energies in sites count from that lowest site at the interface. Every cell is neutral and has one dopant, so in an interior too the dopants form a sheet. Its carriers can pass to the other side, 1 to 2 nm away, so that reference isn't a bulk crystal's at a set Fermi level. The shift, or potential step, is the rise that the dopant gives to the bands of SiO₂ against those of Si, from the electrostatic potential at each side's deep atoms. Se was also tried in place of O or as an interstitial, with DFT only where the potential put that near the lowest. Sites that replace different atoms are compared at the chemical potentials that the crystals Si and SiO₂ set, which is the oxygen-poor limit, with silica or germania in the quartz form.", "warnings": ["Some of these results are doubtful; see the notes after them."], "dopant_density_in_1e14_per_cm2": 1.59, "segregation_energy_eV": {"from the interior of Si": {"r2SCAN": -1.19, "HSE06": -1.33}, "from the interior of SiO₂": {"r2SCAN": null, "HSE06": null}}, "potential_step_eV": {"r2SCAN": 0.01, "HSE06": 0.0}, "lowest_site_at_the_interface": {"relaxed_in": "r2SCAN", "place": "the first atomic layer of Si", "sort": "in place of Si", "height_over_the_boundary_A": -0.8, "neighbours": "3 Si at 2.31 to 2.51 Å", "replaces_atom": 2, "moved_off_that_site_A": 0.7, "largest_move_of_another_atom_A": 0.9}, "partition_energy_eV": {"inside SiO₂ less inside Si": {"r2SCAN": null, "HSE06": null}}, "at_a_lower_density_in_r2SCAN": {"dopant_density_in_1e14_per_cm2": 0.8, "segregation_energy_eV": {"from the interior of Si": -1.12, "from the interior of SiO₂": null}, "potential_step_eV": 0.02, "neighbours_at_the_interface": "3 Si at 2.31 to 2.52 Å"}, "over_all_sorts_of_site_in_r2SCAN": {"lowest_sort": {"at the interface": "in place of O", "inside Si": "in place of Si"}, "segregation_energy_eV": {"from the interior of Si": -2.58}, "potential_step_eV": -0.04}, "sites": [{"relaxed_in": "r2SCAN", "place": "the interior of Si", "sort": "in place of Si", "height_over_the_boundary_A": -14.1, "neighbours": "4 Si at 2.53 to 2.56 Å", "replaces_atom": 43, "counts_as_the_interface": false, "energy_eV": {"r2SCAN": 1.19, "HSE06": 1.33}}, {"relaxed_in": "r2SCAN", "place": "the fifth atomic layer of Si", "sort": "in place of Si", "height_over_the_boundary_A": -8.4, "neighbours": "4 Si at 2.53 to 2.54 Å", "replaces_atom": 26, "counts_as_the_interface": false, "energy_eV": {"r2SCAN": 1.24}, "raises_the_upper_ends_levels_against_the_lowers_by_eV": {"r2SCAN": -0.2}}, {"relaxed_in": "r2SCAN", "place": "the third atomic layer of Si", "sort": "in place of Si", "height_over_the_boundary_A": -4.6, "neighbours": "4 Si at 2.47 to 2.92 Å", "replaces_atom": 14, "counts_as_the_interface": true, "energy_eV": {"r2SCAN": 1.11}, "potential_step_eV": {"r2SCAN": 0.14}}, {"relaxed_in": "r2SCAN", "place": "the second atomic layer of Si", "sort": "in place of Si", "height_over_the_boundary_A": -2.6, "neighbours": "3 Si at 2.37 to 2.55 Å", "replaces_atom": 12, "moment_muB": {"r2SCAN": 0.6}, "counts_as_the_interface": true, "energy_eV": {"r2SCAN": 1.08}, "potential_step_eV": {"r2SCAN": -0.33}}, {"relaxed_in": "r2SCAN", "place": "the first atomic layer of Si", "sort": "in place of Si", "height_over_the_boundary_A": -1.0, "neighbours": "3 Si at 2.30 to 2.69 Å", "replaces_atom": 2, "moved_off_that_site_A": 0.4, "an_atom_beside_it_bonds_to_one_beside_its_copy_in_the_next_cell": true, "largest_move_of_another_atom_A": 1.2, "counts_as_the_interface": true, "energy_eV": {"r2SCAN": 0.2}, "potential_step_eV": {"r2SCAN": null}}, {"relaxed_in": "r2SCAN", "place": "the first atomic layer of Si", "sort": "in place of Si", "height_over_the_boundary_A": -0.8, "neighbours": "3 Si at 2.31 to 2.51 Å", "replaces_atom": 2, "moved_off_that_site_A": 0.7, "largest_move_of_another_atom_A": 0.9, "counts_as_the_interface": true, "energy_eV": {"r2SCAN": 0.0, "HSE06": 0.0}, "potential_step_eV": {"r2SCAN": 0.01, "HSE06": 0.0}}, {"relaxed_in": "r2SCAN", "place": "the first atomic layer of Si", "sort": "in place of Si", "height_over_the_boundary_A": -0.7, "neighbours": "3 Si at 2.40 to 2.44 Å", "replaces_atom": 4, "largest_move_of_another_atom_A": 1.3, "counts_as_the_interface": true, "energy_eV": {"r2SCAN": 0.3}, "potential_step_eV": {"r2SCAN": 0.22}}, {"relaxed_in": "r2SCAN", "place": "the first atomic layer of Si", "sort": "in place of Si", "height_over_the_boundary_A": -0.7, "neighbours": "3 Si at 2.39 to 2.41 Å", "replaces_atom": 6, "largest_move_of_another_atom_A": 1.2, "counts_as_the_interface": true, "energy_eV": {"r2SCAN": 0.74}, "potential_step_eV": {"r2SCAN": 0.22}}, {"relaxed_in": "r2SCAN", "place": "the interface", "sort": "in place of O", "height_over_the_boundary_A": 1.0, "neighbours": "2 Si at 2.24 to 2.31 Å", "replaces_atom": 171, "moved_off_that_site_A": 0.6, "counts_as_the_interface": true, "energy_eV": {"r2SCAN": -1.39, "HSE06": -1.39}, "potential_step_eV": {"r2SCAN": -0.04, "HSE06": -0.03}}, {"relaxed_in": "r2SCAN", "place": "the interface", "sort": "in place of O", "height_over_the_boundary_A": 1.2, "neighbours": "2 Si at 2.25 to 2.27 Å", "replaces_atom": 134, "moved_off_that_site_A": 0.9, "counts_as_the_interface": true, "energy_eV": {"r2SCAN": -1.25}, "potential_step_eV": {"r2SCAN": -0.04}}, {"relaxed_in": "r2SCAN", "place": "the interior of SiO₂", "sort": "in place of Si", "height_over_the_boundary_A": 6.4, "neighbours": "4 O at 1.74 to 1.94 Å", "replaces_atom": 112, "largest_move_of_another_atom_A": 1.0, "counts_as_the_interface": false, "energy_eV": {"r2SCAN": 8.0}, "raises_the_upper_ends_levels_against_the_lowers_by_eV": {"r2SCAN": -0.24}}, {"relaxed_in": "r2SCAN", "place": "the interior of SiO₂", "sort": "in place of Si", "height_over_the_boundary_A": 6.5, "neighbours": "4 O at 1.74 to 2.07 Å", "replaces_atom": 108, "largest_move_of_another_atom_A": 1.3, "counts_as_the_interface": false, "energy_eV": {"r2SCAN": 7.92, "HSE06": 7.84}, "raises_the_upper_ends_levels_against_the_lowers_by_eV": {"r2SCAN": -0.37}}, {"relaxed_in": "r2SCAN", "place": "the interior of SiO₂", "sort": "in place of O", "height_over_the_boundary_A": 6.9, "neighbours": "2 Si at 2.23 to 2.25 Å", "replaces_atom": 150, "moved_off_that_site_A": 0.8, "counts_as_the_interface": false, "energy_eV": {"r2SCAN": -0.94}}, {"relaxed_in": "r2SCAN", "place": "the interior of SiO₂", "sort": "in place of O", "height_over_the_boundary_A": 9.3, "neighbours": "2 Si at 2.24 to 2.25 Å", "replaces_atom": 141, "moved_off_that_site_A": 0.9, "counts_as_the_interface": false, "energy_eV": {"r2SCAN": -0.97}}], "change_in_an_electrons_potential_energy": {"about": "In r²SCAN, with the dopant on that lowest site: the median over the other atoms in slices of 4 Å, against the deep atoms of Si.", "height_over_the_boundary_A": [-30, -27, -23, -18, -13, -9, -5, -2, 2, 6, 10, 14, 16], "eV": [0.0, 0.0, 0.0, 0.0, 0.0, 0.0, 0.0, -0.06, -0.01, 0.0, 0.01, 0.01, 0.02]}, "why_null": ["For r²SCAN's segregation energy from SiO₂, HSE06's segregation energy from SiO₂, r²SCAN's partition energy, HSE06's partition energy and the lower density's energy from SiO₂: such values for the interior of SiO₂ missed measurements by 2.5 eV or more, so the calculated energies in the oxide are given only in sites.", "For a shift in sites: a site's form may exist only in a dense sheet, and no wider cell bore it out."], "structures": {"about": "Cartesian positions in Å, both relaxed in r²SCAN. The doped one has the lowest site at the interface, and began as the clean one with that atom replaced. Atoms count from 1.", "cell": [[6.668, 0.0, 0.0], [0.0, 9.4299, 0.0], [0.0, 0.0, 60.9829]], "boundary_z": 37.24, "held_atoms": [91, 92, 93, 94, 95, 96, 97, 98, 99, 100, 101, 102, 104, 106, 117, 118, 125, 126, 127, 128, 137, 143, 154, 155, 166], "clean": ["Si 4.571 6.279 36.645", "Si 4.229 8.581 36.469", "Si 6.435 0.035 36.541", "Si 2.240 3.144 36.678", "Si 2.342 5.548 36.614", "Si 6.650 2.376 36.576", "Si 3.304 2.419 34.663", "Si 5.580 3.126 34.613", "Si 3.209 0.052 34.579", "Si 1.186 6.282 34.656", "Si 5.652 5.469 34.716", "Si 0.985 8.660 34.629", "Si 2.216 3.166 32.716", "Si 4.475 6.299 32.797", "Si 4.385 8.659 32.703", "Si 2.254 5.518 32.715", "Si 6.608 0.000 32.681", "Si 0.001 2.353 32.690", "Si 5.564 5.518 30.839", "Si 5.549 3.158 30.787", "Si 1.079 8.649 30.774", "Si 1.122 6.297 30.797", "Si 3.300 0.005 30.772", "Si 3.328 2.365 30.798", "Si 4.448 6.295 28.897", "Si 4.425 8.651 28.858", "Si 6.644 0.012 28.855", "Si 2.217 3.151 28.871", "Si 2.225 5.507 28.873", "Si 6.659 2.371 28.864", "Si 3.327 2.365 26.945", "Si 5.549 3.153 26.941", "Si 3.319 0.007 26.935", "Si 1.109 6.295 26.949", "Si 5.553 5.510 26.962", "Si 1.097 8.653 26.938", "Si 2.216 3.151 25.020", "Si 4.441 6.294 25.031", "Si 4.435 8.651 25.015", "Si 2.218 5.509 25.023", "Si 6.657 0.008 25.014", "Si 6.661 2.366 25.018", "Si 5.551 5.508 23.102", "Si 5.550 3.151 23.094", "Si 1.103 8.651 23.092", "Si 1.106 6.293 23.097", "Si 3.326 0.007 23.091", "Si 3.328 2.364 23.095", "Si 4.440 6.293 21.175", "Si 4.439 8.650 21.168", "Si 6.661 0.006 21.167", "Si 2.217 3.149 21.170", "Si 2.217 5.507 21.172", "Si 6.662 2.364 21.169", "Si 3.329 2.363 19.245", "Si 5.552 3.149 19.244", "Si 3.329 0.005 19.243", "Si 1.107 6.292 19.246", "Si 5.552 5.506 19.248", "Si 1.106 8.649 19.244", "Si 2.219 3.148 17.320", "Si 4.442 6.291 17.322", "Si 4.441 8.648 17.319", "Si 2.219 5.505 17.321", "Si 6.664 0.004 17.319", "Si 6.664 2.362 17.320", "Si 5.553 5.504 15.397", "Si 5.554 3.147 15.395", "Si 1.108 8.648 15.395", "Si 1.108 6.290 15.396", "Si 3.331 0.003 15.394", "Si 3.331 2.361 15.396", "Si 4.443 6.289 13.471", "Si 4.443 8.647 13.470", "Si 6.666 0.003 13.470", "Si 2.220 3.146 13.470", "Si 2.220 5.503 13.471", "Si 6.666 2.360 13.471", "Si 3.333 2.359 11.547", "Si 5.555 3.145 11.547", "Si 3.332 0.002 11.546", "Si 1.109 6.289 11.547", "Si 5.555 5.502 11.547", "Si 1.110 8.646 11.547", "Si 2.221 3.145 9.626", "Si 4.443 6.288 9.626", "Si 4.446 8.644 9.626", "Si 2.223 5.501 9.627", "Si 6.666 0.002 9.626", "Si 0.001 2.357 9.626", "Si 5.557 5.501 7.713", "Si 5.557 3.143 7.713", "Si 1.111 8.644 7.713", "Si 1.111 6.287 7.713", "Si 3.334 0.000 7.713", "Si 3.334 2.357 7.713", "H 4.857 5.996 6.500", "H 6.257 2.648 6.500", "H 0.411 9.139 6.500", "H 1.811 5.792 6.500", "H 4.034 8.935 6.500", "H 2.634 2.852 6.500", "Si 4.274 1.048 41.180", "Si 6.272 7.637 53.025", "Si 4.802 2.743 46.006", "Si 1.332 0.347 51.787", "Si 0.425 6.705 47.900", "Si 3.953 4.402 43.784", "Si 2.494 8.519 49.244", "Si 0.577 8.476 45.537", "Si 4.828 5.593 39.703", "Si 6.190 1.071 43.746", "Si 1.871 2.492 42.396", "Si 2.249 1.293 47.078", "Si 6.578 4.804 42.022", "Si 1.967 6.720 43.481", "Si 3.644 4.397 51.388", "Si 1.376 5.058 53.202", "Si 4.918 6.892 50.216", "Si 0.308 3.654 47.938", "Si 3.022 7.815 40.930", "Si 0.970 3.230 50.886", "Si 4.476 2.793 38.754", "Si 1.809 8.033 38.304", "H 2.606 0.671 52.447", "H 4.770 3.609 51.876", "H 1.354 4.396 54.510", "H 5.333 7.725 54.144", "O 3.150 8.764 37.726", "O 1.012 1.420 43.235", "O 1.479 2.662 47.446", "O 5.158 1.238 42.516", "O 6.112 6.730 49.164", "O 3.151 2.434 37.880", "O 2.795 1.695 41.339", "O 1.851 7.340 48.343", "O 2.905 5.140 52.645", "O 1.627 7.459 44.861", "O 4.143 4.142 39.559", "O 6.168 5.502 40.614", "O 6.495 7.634 46.705", "O 0.851 3.527 41.676", "O 5.483 7.236 51.678", "O 4.911 1.679 39.835", "O 5.569 3.108 47.370", "O 1.568 8.754 50.550", "O 3.301 5.856 43.693", "O 0.481 8.817 37.865", "O 3.603 1.708 46.306", "O 6.211 9.009 44.397", "O 5.806 2.084 44.934", "O 5.246 4.325 42.812", "O 2.604 0.478 48.426", "O 0.521 4.199 52.108", "O 0.326 9.074 52.838", "O 2.570 3.403 50.676", "O 1.343 0.333 46.149", "O 1.835 8.144 39.901", "O 2.863 3.289 43.377", "O 5.754 3.048 37.795", "O 0.614 5.165 47.426", "O 4.194 8.904 40.903", "O 3.713 6.426 40.514", "O 0.188 3.654 49.548", "O 2.327 7.825 42.374", "O 0.743 6.530 53.349", "O 4.311 4.130 45.334", "O 1.723 6.467 37.855", "O 0.627 1.699 51.241", "O 3.970 8.090 49.709", "O 5.160 6.146 38.209", "O 4.092 5.506 50.300", "O 0.724 5.819 42.975"], "doped": ["Si 4.165 6.765 37.124", "Se 4.679 9.099 36.370", "Si 6.944 0.118 36.335", "Si 2.437 3.152 36.607", "Si 2.251 5.493 36.582", "Si 6.849 2.448 36.564", "Si 3.514 2.544 34.589", "Si 5.744 3.369 34.669", "Si 3.536 0.204 34.407", "Si 1.232 6.311 34.605", "Si 5.598 5.757 34.939", "Si 1.384 8.676 34.504", "Si 2.385 3.288 32.667", "Si 4.629 6.378 32.831", "Si 4.679 8.726 32.609", "Si 2.389 5.630 32.682", "Si 6.877 0.141 32.659", "Si 0.164 2.511 32.734", "Si 5.703 5.619 30.847", "Si 5.722 3.262 30.791", "Si 1.292 8.766 30.737", "Si 1.261 6.408 30.775", "Si 3.517 0.111 30.729", "Si 3.503 2.467 30.767", "Si 4.595 6.386 28.893", "Si 4.609 8.742 28.818", "Si 6.825 0.113 28.829", "Si 2.375 3.251 28.851", "Si 2.367 5.610 28.855", "Si 6.819 2.469 28.858", "Si 3.473 2.455 26.926", "Si 5.695 3.243 26.935", "Si 3.476 0.096 26.910", "Si 1.247 6.383 26.931", "Si 5.690 5.598 26.952", "Si 1.255 8.741 26.911", "Si 2.348 3.231 25.005", "Si 4.569 6.373 25.020", "Si 4.573 8.730 24.991", "Si 2.346 5.588 25.006", "Si 6.794 0.089 24.996", "Si 6.793 2.446 25.007", "Si 5.667 5.579 23.090", "Si 5.668 3.222 23.085", "Si 1.224 8.722 23.073", "Si 1.222 6.365 23.084", "Si 3.446 0.078 23.074", "Si 3.446 2.435 23.079", "Si 4.543 6.355 21.165", "Si 4.544 8.712 21.151", "Si 6.766 0.069 21.154", "Si 2.321 3.212 21.159", "Si 2.320 5.570 21.158", "Si 6.766 2.427 21.158", "Si 3.418 2.417 19.233", "Si 5.641 3.203 19.237", "Si 3.418 0.059 19.232", "Si 1.195 6.346 19.236", "Si 5.640 5.560 19.237", "Si 1.196 8.704 19.230", "Si 2.293 3.193 17.312", "Si 4.516 6.337 17.315", "Si 4.516 8.694 17.308", "Si 2.293 5.551 17.311", "Si 6.738 0.050 17.310", "Si 6.738 2.408 17.311", "Si 5.613 5.541 15.389", "Si 5.613 3.184 15.389", "Si 1.168 8.685 15.386", "Si 1.168 6.327 15.389", "Si 3.391 0.041 15.387", "Si 3.390 2.398 15.387", "Si 4.488 6.318 13.467", "Si 4.488 8.675 13.463", "Si 6.711 0.031 13.465", "Si 2.265 3.175 13.466", "Si 2.265 5.532 13.464", "Si 6.711 2.388 13.464", "Si 3.364 2.378 11.543", "Si 5.585 3.165 11.545", "Si 3.362 0.022 11.544", "Si 1.140 6.309 11.545", "Si 5.586 5.522 11.543", "Si 1.141 8.665 11.542", "Si 2.237 3.157 9.626", "Si 4.459 6.301 9.626", "Si 4.462 8.656 9.623", "Si 2.239 5.513 9.623", "Si 6.682 0.014 9.626", "Si 0.017 2.370 9.623", "Si 5.557 5.501 7.713", "Si 5.557 3.143 7.713", "Si 1.111 8.644 7.713", "Si 1.111 6.287 7.713", "Si 3.334 0.000 7.713", "Si 3.334 2.357 7.713", "H 4.857 5.996 6.500", "H 6.257 2.648 6.500", "H 0.411 9.139 6.500", "H 1.811 5.792 6.500", "H 4.034 8.935 6.500", "H 2.634 2.852 6.500", "Si 4.065 0.990 41.143", "Si 6.272 7.637 53.025", "Si 4.776 2.693 45.994", "Si 1.332 0.347 51.787", "Si 0.412 6.701 47.915", "Si 3.797 4.344 43.859", "Si 2.483 8.500 49.254", "Si 0.527 8.510 45.586", "Si 4.790 5.660 39.839", "Si 6.048 0.986 43.687", "Si 1.732 2.510 42.416", "Si 2.235 1.294 47.101", "Si 6.429 4.836 42.183", "Si 1.828 6.688 43.588", "Si 3.644 4.397 51.388", "Si 1.376 5.058 53.202", "Si 4.913 6.890 50.221", "Si 0.321 3.648 47.926", "Si 2.702 7.681 40.911", "Si 0.966 3.232 50.880", "Si 4.627 2.765 38.779", "Si 1.523 7.557 38.342", "H 2.606 0.671 52.447", "H 4.770 3.609 51.876", "H 1.354 4.396 54.510", "H 5.333 7.725 54.144", "O 3.078 7.777 37.965", "O 0.840 1.355 43.100", "O 1.544 2.704 47.468", "O 4.951 0.981 42.499", "O 6.118 6.712 49.189", "O 3.323 2.494 37.841", "O 2.693 1.835 41.313", "O 1.848 7.316 48.353", "O 2.905 5.140 52.645", "O 1.619 7.516 44.943", "O 4.345 4.142 39.552", "O 6.065 5.658 40.834", "O 6.461 7.661 46.757", "O 0.735 3.608 41.762", "O 5.483 7.236 51.678", "O 4.862 1.616 39.884", "O 5.627 3.037 47.314", "O 1.568 8.733 50.567", "O 3.150 5.799 43.759", "O 0.616 8.733 37.705", "O 3.614 1.630 46.338", "O 6.146 8.976 44.435", "O 5.689 2.072 44.820", "O 5.071 4.263 42.857", "O 2.560 0.462 48.443", "O 0.521 4.199 52.108", "O 0.326 9.074 52.838", "O 2.566 3.407 50.673", "O 1.259 0.398 46.175", "O 1.408 7.726 39.937", "O 2.695 3.217 43.499", "O 5.978 2.871 37.895", "O 0.580 5.167 47.413", "O 3.711 8.912 40.732", "O 3.535 6.331 40.606", "O 0.178 3.646 49.538", "O 2.105 7.729 42.399", "O 0.743 6.530 53.349", "O 4.212 4.087 45.398", "O 1.195 6.067 37.761", "O 0.630 1.697 51.232", "O 3.970 8.087 49.702", "O 5.129 6.356 38.404", "O 4.084 5.507 50.300", "O 0.529 5.781 43.246"]}, "notes_on_the_results": {"warnings": ["At the interface r²SCAN puts Se 1.39 eV lower in place of O, so the main values aren't those of its lowest site."]}, "run_times": ["r²SCAN relaxation in our DFT code, 65 runs (173 to 346 atoms): 79 to 1,189 s each on 16 vCPUs (AMD EPYC, Intel Xeon).", "search of the dopant's sites with the learned potential PET-MAD (173 atoms): 782 s on 16 vCPUs (AMD EPYC).", "r²SCAN single point in our DFT code, 36 runs (2 to 346 atoms): 4 to 645 s each on 16 vCPUs (AMD EPYC).", "r²SCAN single point in our DFT code (173 atoms): 320 s on 32 vCPUs (AMD EPYC).", "HSE06 single point in our DFT code, 5 runs (173 atoms): 136 to 211 s each on 32 vCPUs (AMD EPYC).", "HSE06 single point in our DFT code, 7 runs (2 to 173 atoms): 7 to 166 s each on 16 vCPUs (AMD EPYC).", "r²SCAN relaxation in our DFT code (346 atoms): 1,191 s on 32 vCPUs (AMD EPYC).", "run in our DFT code that needed a larger machine (346 atoms): 607 s on 32 vCPUs (AMD EPYC).", "r²SCAN single point in our DFT code (346 atoms): 801 s on 60 vCPUs (Intel Xeon).", "r²SCAN band edges of a bulk crystal in our DFT code, 2 runs (2 atoms): 4 to 5 s each on 16 vCPUs (AMD EPYC).", "HSE06 band edges of a bulk crystal in our DFT code (2 atoms): 6 s on 16 vCPUs (AMD EPYC)."]}